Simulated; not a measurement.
{"formula": "CsAsSe2", "space_group": "Pbca", "property": "spin–orbit splittings at the band edges", "method": {"name": "r²SCAN with spin–orbit coupling", "program": "dft", "known_error": "In our tests on 11 semiconductors with no atom heavier than tellurium, r²SCAN's split-off energies were typically 5% under the measured ones (in Carrier and Wei, arXiv:cond-mat/0403409), while its gaps are usually too narrow, and its spin splittings have had only one test against measurement (Sakano et al., arXiv:1205.3005)."}, "notes": ["The bands, and so the gap, were made self-consistent with spin–orbit coupling, with no atom moved.", "The crystal has an inversion, which with time reversal keeps every level twofold, so no band's spins are split.", "Coordinates of k are in the reciprocal axes of the conventional cell.", "The remaining notes are on the crystal's structure and ground state.", "A real form can lie above another if it is made at high pressure or temperature. DFT can also misrank two forms, as r²SCAN puts rutile above anatase, and hcp Co above bcc.", "The gap in r²SCAN+rVV10 is typically 20 to 30% too narrow, by our tests."], "structure": {"cell": {"a": 6.806, "b": 9.651, "c": 16.533}, "sites": [["Cs", "8c", 0.1352, 0.1953, 0.0767], ["As", "8c", 0.2379, 0.0294, 0.2847], ["Se", "8c", 0.0155, 0.6323, 0.7153], ["Se", "8c", 0.1353, 0.029, 0.4184]], "relaxed_in": "r²SCAN+rVV10", "starting_structure": "a measured one from the Crystallography Open Database"}, "values": {"r²SCAN_gap_without_the_coupling_eV": 1.58, "r²SCAN_gap_with_the_coupling_eV": 1.56, "valence_top_at": "Γ", "conduction_bottom_at": "near k = (0.25, 0, 0)", "valence_spin_splitting_meV": 0, "valence_spin_splitting_coefficient_α_eV_Å": 0, "conduction_spin_splitting_meV": 0, "conduction_spin_splitting_coefficient_α_eV_Å": 0}, "ground_state": {"method": "r²SCAN+rVV10", "program": "dft", "energy_above_hull_meV_per_atom": 7, "magnetic_order": "none"}, "notes_on_the_results": {"notes": ["Without the coupling, neither edge is a threefold level that lies clear of the other bands, so no split-off energy is given.", "The remaining notes are on the crystal's structure and ground state.", "The crystal lies 7 meV per atom above another structure of this formula, a measured one (COD 2208447) in space group P2_1/c."]}, "run_times": {"this_property": ["r²SCAN single point (32 atoms, 12 k-points): 24 s on 4 vCPUs (AMD EPYC).", "r²SCAN single point (32 atoms, 40 k-points): 21 s on 16 vCPUs (AMD EPYC).", "r²SCAN single point with band energies, 2 runs (32 atoms, 12 k-points): 23 s (bands at 18 k-points) and 31 s (bands at 39 k-points) on 16 vCPUs (AMD EPYC).", "r²SCAN+SOC single point with band energies (32 atoms, 12 k-points, with a search for the band edges over many further k-points): 68 s on 16 vCPUs (AMD EPYC).", "Together these used 40 vCPU-minutes."]}}